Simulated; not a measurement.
{"property": "core-level binding energies and their shifts (XPS)", "surface": "bare bixbyite Y₂O₃(111)", "species": "MoO2Cl2 (dichlorodioxomolybdenum), adsorbed whole. Its Mo is bonded to 1 O of the surface; 1 of its O is bonded to 1 Y of the surface; 2 of its Cl are each bonded to 1 Y of the surface.", "structure_from": "r²SCAN+rVV10 in our DFT code relaxed it, after a search with a learned potential. It's the lowest structure found in which the adsorbate stays whole, but the search also met a lower product of a reaction. In that functional it lies at -3.36 eV from the clean slab and the free adsorbate.", "series": ["Core levels after adsorption of compounds of Mo on bare bixbyite Y₂O₃(111), changing the ligands", "Core levels after adsorption of MoO2Cl2 on bare oxides, changing the oxide", "Core levels after adsorption of MoO2Cl2 on bixbyite Y₂O₃(111), changing how the surface is ended"], "slab": "The slab was cut from the bulk crystal, with 3 trilayers, of which the lowest is held. Its back is bare and relaxed. Here its cell has 74 O, 48 Y, Mo and 2 Cl in all, on 1.94 nm², which makes 0.52 of the added species per nm².", "definition": "A binding energy is the energy that takes one electron out of that atom's core shell, with the other electrons relaxed and the nuclei held, as in the main line of an X-ray photoelectron spectrum (XPS). It counts from the clean face's vacuum level, with the substrate's own lines held where they are on the clean face, as spectra are aligned in practice. A measured spectrum counts from the sample's Fermi level, and so lies several eV lower, so it's the distances between the lines here, the substrate's included, that compare with one. A shift is this line less the other, so that a positive one is a higher binding energy. Its initial-state part is the change in the depth of the shell's Kohn–Sham level without a hole, and its final-state part is the rest, which is negative where the hole is better screened. Satellites, multiplets and vibrations are left out.", "method": "Plane-wave PAW DFT in VASP 6.6.1, in r²SCAN, HSE06 and PBEsol, all on that one structure, with a cutoff of 450 eV, real-space projectors, Gaussian smearing of 0.05 eV, the Γ point, and the Coulomb kernel cut off across the vacuum. The PAW files are O, Y_sv, Mo_sv and Cl_GW. Each energy is the difference of two self-consistent total energies, with and without the hole (ΔSCF). The hole is spherical and has no spin, and the rest of the core is frozen. The runs have no spin. The electron leaves the slab. Our own classical correction turns the thin slab, with a hole in every cell, into a thick solid with one hole. It treats the hole as a charge in a layered dielectric (after Komsa and Pasquarello, Phys. Rev. Lett. 110, 095505, 2013), whose permittivity is the slab's own answer to a field in r²SCAN. With a hole the bands' fillings are held, with few or no empty bands, so VASP's warnings of too few bands and of their order are expected. The energy is minimised until a step gains under 3 meV, or for at most 16 steps (twice, if those still gain over 30), in PBEsol from the ground state's orbitals, and then in each other functional from the last one's. That aims at the state which grows out of the ground state, though where the hole pulls an empty level down, electrons can drift into it. Charges are Bader's, from critic2, and count the hole's own. They're only a rough guide to a shift, since a hole makes its atom's basin swell, and the border between two atoms of one element moves easily. So a species' gain of Bader electrons overstates what the hole draws from the slab, most of all where its atom is bonded to the surface. A bond here is a distance within about 0.4 Å of the sum of two covalent radii.", "scale": "", "known_errors": "Our lab check was on OH, water and small molecules on oxides, half of them on TiO₂. r²SCAN missed 14 measured shifts between two lines of one element in one sample by 0.30 eV on average, or 11% of their mean size (HSE06 by 0.31 eV and PBEsol by 0.29 eV), and by 1.1 at most, and had the right sign in 14 of the 14 of 0.2 eV or more. It missed 4 distances between lines of unlike elements by 0.34 eV on average, or 0.16% (HSE06 by 0.26 eV and PBEsol by 0.53 eV), and by 0.5 at most. That met our own marks. It had no case like this one, with such a species on this sort of substrate, so these values' errors may be larger. A transition metal's own line in a compound is less sure: r²SCAN missed 6 measured shifts of Ti, Cr, Fe and Co between gases by 0.45 eV on average, or 18% (HSE06 by 0.30 eV). The scale of Mo and Y is set in a metallic crystal, and carries over to other materials less well. On such scales r²SCAN's binding energies of gases were off from measurements by -0.1 to +0.1 eV for Sn, -1.2 to -0.3 eV for Ti, -1.1 to -0.3 eV for Cr, +0.3 to +0.4 eV for Fe and +0.2 to +0.9 eV for Co (at most 0.3%), and no other element was tested. A distance between such a line and another element's has that error too, and shifts between like compounds should be surer. On the molecules by which we chose the PAW files, r²SCAN's shifts differed on average from those of all-electron PySCF, whose whole core relaxes, by 0.17 eV for Mo (3%; 4 molecules; 0.04 eV in the final-state part alone), 0.09 eV for Cl (3%; 7 molecules; 0.03 eV in the final-state part alone), 0.03 eV for O (2%; 8 molecules; 0.05 eV in the final-state part alone) and 0.01 eV for Y (1%; 3 molecules; 0.03 eV in the final-state part alone). In tests on a few insulators and semiconductors, a line moved by 0.03 eV on average and 0.16 at most with the holes twice as far apart, at the same coverage (21 holes, in PBEsol); by 0.03 eV on average and 0.10 at most with a thicker slab (9 holes, in PBEsol); by 0.01 eV on average and 0.08 at most with a finer k-mesh (15 holes, in PBEsol); by 0.03 eV on average and 0.13 at most with a cutoff of 600 eV and exact projectors (9 holes, in r²SCAN). Between our thin slabs of one compound, the distance of the substrate's own lines from each other varies by up to about 0.4 eV (0.7 in SrTiO₃). No shift of a surface species from a free molecule was checked against measurements, and such a one also has the error of the face's vacuum level. The lines are for this coverage, and include the field of the species in the other cells. In three PBEsol tests outside metals, a quarter of the coverage moved a line by 0.14 to 0.37 eV, or 14 to 27% of the species' change to the vacuum level. A line also depends on its structure: bonds 0.02 Å shorter moved one molecule's Hf 4f by 0.22 eV.", "doubts_on_the_structure": ["It counts as whole, but has 1 Mo–Cl bond stretched by over 18%, and so has gone part of the way to a reaction."], "substrate": {"about": "Its own lines are of a hole on one atom near the clean slab's middle, which is only 4 Å under its outermost atoms, moved by their initial-state shifts to the mean of that element's atoms there.", "binding_energy_eV": {"Y 3d5/2": {"r²SCAN": 160.76, "HSE06": 160.86, "PBEsol": 160.67}, "O 1s": {"r²SCAN": 533.81, "HSE06": 533.75, "PBEsol": 534.05}}, "standard_deviation_of_those_atoms'_levels_in_r²SCAN_eV": {"Y": 0.09, "O": 0.18}, "electronic_permittivity_in_the_slab's_middle_in_r²SCAN": 3.9, "change_of_the_vacuum_level_from_the_clean_face's_in_r²SCAN_eV": 0.7}, "lines": [{"line": "Mo 3d5/2", "atom": "Mo1", "which_is": "Mo in MoO2Cl2, bonded to 2 O and 2 Cl, and to O of the surface", "atoms_like_it_with_itself": 1, "bond_lengths_ang": {"O": [1.67, 1.74], "Cl": [2.42, 2.67], "surface O": [1.84]}, "height_over_the_clean_face's_outermost_heavy_atom_ang": 1.5, "binding_energy_eV": {"r²SCAN": null, "HSE06": null, "PBEsol": null}}, {"line": "Cl 2p3/2", "atom": "Cl2", "which_is": "Cl in MoO2Cl2, bonded to Mo, and to Y of the surface", "atoms_like_it_with_itself": 1, "bond_lengths_ang": {"Mo": [2.67], "surface Y": [2.77]}, "height_over_the_clean_face's_outermost_heavy_atom_ang": 1.3, "binding_energy_eV": {"r²SCAN": 203.44, "HSE06": 203.49, "PBEsol": 203.44}, "shifts": [{"from": "free MoO2Cl2's Cl bonded to Mo", "eV": {"r²SCAN": -3.11, "HSE06": -3.1, "PBEsol": -3.13}, "initial-state_part_in_r²SCAN_eV": -1.95, "final-state_part_in_r²SCAN_eV": -1.16}], "in_r²SCAN": {"bader_charge_without_and_with_the_hole_e": [-0.73, 0.01], "species'_gain_of_bader_electrons_with_the_hole": 0.18, "correction_for_the_hole's_images_already_included_eV": 1.82}}, {"line": "Cl 2p3/2", "atom": "Cl3", "which_is": "Cl in MoO2Cl2, bonded to Mo, and to Y of the surface", "atoms_like_it_with_itself": 1, "bond_lengths_ang": {"Mo": [2.42], "surface Y": [3.08]}, "height_over_the_clean_face's_outermost_heavy_atom_ang": 1.5, "binding_energy_eV": {"r²SCAN": 204.22, "HSE06": 204.31, "PBEsol": 204.19}, "shifts": [{"from": "free MoO2Cl2's Cl bonded to Mo", "eV": {"r²SCAN": -2.32, "HSE06": -2.28, "PBEsol": -2.38}, "initial-state_part_in_r²SCAN_eV": -1.1, "final-state_part_in_r²SCAN_eV": -1.22}], "in_r²SCAN": {"bader_charge_without_and_with_the_hole_e": [-0.64, 0.04], "species'_gain_of_bader_electrons_with_the_hole": 0.24, "correction_for_the_hole's_images_already_included_eV": 1.84}}, {"line": "O 1s", "atom": "O4", "which_is": "O in MoO2Cl2, bonded to Mo, and to Y of the surface", "atoms_like_it_with_itself": 1, "bond_lengths_ang": {"Mo": [1.74], "surface Y": [2.38]}, "height_over_the_clean_face's_outermost_heavy_atom_ang": 1.2, "rerun": "So r²SCAN and HSE06 were run again from r²SCAN's own ground state, which stops sooner, with less of that transfer, and those are the values here. Where a transfer is real, the first value may be the better one. PBEsol's correction for the images takes the new dipole too. At first r²SCAN gave 535.76 eV.", "doubt": "Its energy was slow to settle, probably as electrons drifted into a level that the hole pulls down. So every functional's value may include some or all of that transfer, and a measured line may be split, or lie higher. ", "binding_energy_eV": {"r²SCAN": 535.88, "HSE06": 535.97, "PBEsol": 535.91}, "shifts": [{"from": "the substrate's own line", "eV": {"r²SCAN": 2.08, "HSE06": 2.22, "PBEsol": 1.87}, "initial-state_part_in_r²SCAN_eV": 2.29, "final-state_part_in_r²SCAN_eV": -0.21}, {"from": "free MoO2Cl2's O bonded to Mo", "eV": {"r²SCAN": -2.51, "HSE06": -2.47, "PBEsol": -2.55}, "initial-state_part_in_r²SCAN_eV": -1.06, "final-state_part_in_r²SCAN_eV": -1.45}], "in_r²SCAN": {"bader_charge_without_and_with_the_hole_e": [-0.95, -0.63], "species'_gain_of_bader_electrons_with_the_hole": 0.37, "correction_for_the_hole's_images_already_included_eV": 1.8}}, {"line": "O 1s", "atom": "O5", "which_is": "O in MoO2Cl2, bonded to Mo", "atoms_like_it_with_itself": 1, "bond_lengths_ang": {"Mo": [1.67]}, "height_over_the_clean_face's_outermost_heavy_atom_ang": 3.0, "doubt": "Its energy was slow to settle, probably as electrons drifted into a level that the hole pulls down. So every functional's value may include some or all of that transfer, and a measured line may be split, or lie higher. ", "binding_energy_eV": {"r²SCAN": 536.11, "HSE06": 536.28, "PBEsol": 536.13}, "shifts": [{"from": "the substrate's own line", "eV": {"r²SCAN": 2.3, "HSE06": 2.53, "PBEsol": 2.08}, "initial-state_part_in_r²SCAN_eV": 2.52, "final-state_part_in_r²SCAN_eV": -0.22}, {"from": "free MoO2Cl2's O bonded to Mo", "eV": {"r²SCAN": -2.28, "HSE06": -2.16, "PBEsol": -2.34}, "initial-state_part_in_r²SCAN_eV": -0.83, "final-state_part_in_r²SCAN_eV": -1.45}], "in_r²SCAN": {"bader_charge_without_and_with_the_hole_e": [-0.74, -0.49], "species'_gain_of_bader_electrons_with_the_hole": 0.41, "correction_for_the_hole's_images_already_included_eV": 1.83}}, {"line": "Y 3d5/2", "atom": "Y6", "which_is": "surface Y bonded to 5 O, and to Cl of the species", "atoms_like_it_with_itself": 2, "bond_lengths_ang": {"O": [2.13, 2.18, 2.2, 2.26, 2.51], "species Cl": [2.77]}, "height_over_the_clean_face's_outermost_heavy_atom_ang": -1.3, "binding_energy_eV": {"r²SCAN": 161.03, "HSE06": 161.16, "PBEsol": 160.88}, "shifts": [{"from": "the substrate's own line", "eV": {"r²SCAN": 0.27, "HSE06": 0.3, "PBEsol": 0.21}, "initial-state_part_in_r²SCAN_eV": 0.28, "final-state_part_in_r²SCAN_eV": -0.01}], "in_r²SCAN": {"bader_charge_without_and_with_the_hole_e": [2.14, 2.45], "range_of_the_like_atoms'_initial-state_shifts_from_this_one_eV": [0.0, 0.11], "correction_for_the_hole's_images_already_included_eV": 1.63}}, {"line": "O 1s", "atom": "O7", "which_is": "surface O bonded to 3 Y, and to Mo of the species", "atoms_like_it_with_itself": 1, "bond_lengths_ang": {"Y": [2.51, 2.51, 2.55], "species Mo": [1.84]}, "height_over_the_clean_face's_outermost_heavy_atom_ang": 0.1, "binding_energy_eV": {"r²SCAN": 535.88, "HSE06": 535.9, "PBEsol": 535.94}, "shifts": [{"from": "the substrate's own line", "eV": {"r²SCAN": 2.07, "HSE06": 2.16, "PBEsol": 1.9}, "initial-state_part_in_r²SCAN_eV": 2.14, "final-state_part_in_r²SCAN_eV": -0.07}], "in_r²SCAN": {"bader_charge_without_and_with_the_hole_e": [-1.18, -0.76], "correction_for_the_hole's_images_already_included_eV": 1.76}}, {"line": "Y 3d5/2", "atom": "Y8", "which_is": "surface Y bonded to 5 O, and to O of the species", "atoms_like_it_with_itself": 1, "bond_lengths_ang": {"O": [2.14, 2.19, 2.2, 2.37, 2.51], "species O": [2.38]}, "height_over_the_clean_face's_outermost_heavy_atom_ang": -1.0, "binding_energy_eV": {"r²SCAN": 161.24, "HSE06": 161.38, "PBEsol": 161.11}, "shifts": [{"from": "the substrate's own line", "eV": {"r²SCAN": 0.49, "HSE06": 0.51, "PBEsol": 0.43}, "initial-state_part_in_r²SCAN_eV": 0.43, "final-state_part_in_r²SCAN_eV": 0.06}], "in_r²SCAN": {"bader_charge_without_and_with_the_hole_e": [2.18, 2.5], "correction_for_the_hole's_images_already_included_eV": 1.63}}], "agreement_of_the_functionals": {"shifts_whose_sign_they_agree_on": 9, "shifts_whose_sign_they_disagree_on": 0, "their_mean_span": "0.18 eV, or 9% of the shifts' mean size"}, "clean_face's_top_atoms'_binding_energies_in_r²SCAN_eV": ["O bonded to 3 Y, 0.3 Å deep: 533.09", "Y bonded to 6 O, 1.0 Å deep: 160.40", "Y bonded to 5 O, 0.8 Å deep: 160.79", "O bonded to 4 Y, 1.6 Å deep: 533.54"], "structure": {"about": "In Å, with z along the outward normal. The atoms with lines are numbered, and the rest of the species and the slab's nearest atoms follow.", "cell_ang": [[14.966, 0.0, 0.0], [-7.483, 12.961, 0.0], [0.0, 0.0, 21.0]], "atoms": ["Mo1 0.00 0.00 0.00", "Cl2 -0.74 2.56 -0.15", "Cl3 -2.41 -0.22 0.01", "O4 0.15 -1.71 -0.29", "O5 0.70 0.26 1.50", "Y6 -0.74 1.61 -2.75", "O7 1.08 0.55 -1.39", "Y8 1.04 -1.70 -2.50", "O -2.55 2.71 -2.98", "O 0.61 -3.70 -3.13", "O 0.86 3.00 -3.23", "O 2.99 -2.56 -1.96", "O -0.85 1.44 -4.94", "O 1.19 -1.32 -4.66", "O -1.03 -0.62 -2.87", "Y 2.85 2.00 -2.51", "Y -3.07 -1.69 -2.60", "O 4.40 0.61 -1.80", "Y 1.16 -3.58 -5.30", "Y -2.53 2.91 -5.31", "Y 0.93 2.76 -5.48", "Y 2.63 -4.75 -2.27", "Y -0.95 -0.79 -5.27"]}, "run_times": ["the ground state of a slab in VASP, in PBEsol and then r²SCAN and then HSE06, with its answer to a field (125 atoms): 6,066 s on 16 vCPUs (AMD EPYC).", "a core hole of a slab in VASP, in PBEsol and then r²SCAN and then HSE06, 8 runs (125 atoms): 2,225 to 4,992 s each on 16 vCPUs (AMD EPYC, Intel Xeon).", "a core hole of a slab in VASP, in r²SCAN and then HSE06, 2 runs (125 atoms): 4,863 to 5,777 s each on 16 vCPUs (AMD EPYC, Intel Xeon)."]}